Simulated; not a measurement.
{"formula": "Sr2CrWO6", "space_group": "I4/mmm", "property": "relaxed structure and formation energy", "method": {"name": "r²SCAN+U (U = 1 eV on Cr and 3 eV on W)", "program": "dft", "known_error": "On oxides and halides with a U in our tests, it missed measured formation enthalpies by 0.03 eV per atom and volumes by 1% on average. Its competing phases and elements may have used any of our builds. Put on one zero, their energies agreed within 0.13 meV per atom in nine of ten, but about one magnetic run in fifty ended in another state."}, "notes": ["The values with spin–orbit coupling rest on a further run, with no atom moved and the spins started along c. All the others leave it out.", "The hull is built from a list of measured and predicted phases of these elements, in the same method. Most of those were relaxed by a learned potential and then loosely by DFT, which in a few left the potential's cell as it was.", "The energies of the metals with a U, and of O₂, F₂ and Cl₂, each have a shift that is fitted to measured formation enthalpies.", "A label such as O1 counts that element's sites, in the structure's order.", "The formation energy is relative to fcc Sr (ferromagnetic in r²SCAN, unlike the real metal; the moments lower that metal by about 8 meV per Sr atom), Cr's fitted energy, W's fitted energy and O₂'s fitted energy.", "The relaxed crystal is itself among the listed phases, one from the Materials Project.", "Its gap is called direct or indirect in the zone of the magnetic cell, which is twice as large as the crystal's primitive cell and folds its bands.", "The formation energy isn't corrected for spin–orbit coupling.", "The gap in r²SCAN+U may be too narrow, but a U on Mo or W can also open a gap in a crystal that is really a metal.", "The magnetic orders were compared without spin–orbit coupling, which is strong on W, and can change which is lowest.", "r²SCAN+U can choose the wrong magnetic order, or give one to a crystal that really has none."], "caution": "Some of these results are doubtful; see the notes after them.", "structure": {"cell": {"a": 5.614, "c": 7.72}, "sites": [["Sr", "4d", 0, 0.5, 0.25], ["Cr", "2a", 0, 0, 0], ["W", "2b", 0, 0, 0.5], ["O", "4e", 0, 0, 0.2539], ["O", "8h", 0.2483, 0.2483, 0]], "relaxed_in": "r²SCAN+U (U = 1 eV on Cr and 3 eV on W)", "before_relaxation": {"source": "a calculated one from the Materials Project", "space_group": "I4/mmm", "cell": {"a": 5.693, "c": 7.892}, "sites": [["Sr", "4d", 0, 0.5, 0.25], ["Cr", "2a", 0, 0, 0], ["W", "2b", 0, 0, 0.5], ["O", "4e", 0, 0, 0.2536], ["O", "8h", 0.2485, 0.2485, 0]]}}, "values": {"formation_energy_eV_per_atom": -2.786, "energy_above_hull_meV_per_atom": 18, "band_gap_eV": 0.84, "gap_is_direct": false, "least_direct_gap_eV": 0.87, "density_g_per_cm3": 6.92, "volume_Å3_per_atom": 12.16, "magnetic_order": "antiferromagnetic", "kind_of_order_is_decided_in_this_method": true, "net_moment_μB_per_formula_unit": 0.0, "band_gap_with_spin_orbit_eV": 0.73, "dimensions_of_bonding": 3, "is_polar": false, "nearest_neighbours_Å": {"W–O": 1.9, "Cr–O": 1.96, "Sr–O": 2.77}, "neighbours": {"Sr": "12 O (8 at 2.77 and 4 at 2.81 Å) [SrO₁₂ cuboctahedron]", "Cr": "6 O (2 at 1.96 and 4 at 1.97 Å) [CrO₆ octahedron]", "W": "6 O (2 at 1.90 and 4 at 2.00 Å) [WO₆ octahedron]", "O1": "1 W at 1.90 Å, 1 Cr at 1.96 Å (W–O–Cr 180°) and 4 Sr at 2.81 Å", "O2": "1 Cr at 1.97 Å, 1 W at 2.00 Å (Cr–O–W 180°) and 4 Sr at 2.77 Å"}, "shortest_distances_of_other_pairs_Å": {"Sr–Cr": 3.41, "Sr–W": 3.41, "Sr–Sr": 3.86, "Cr–W": 3.86}, "lowest_mixture_of_other_formulas": [{"formula": "Sr3Cr2WO9", "space_group": "P-3m1", "share_of_atoms": 0.75, "formation_energy_eV_per_atom": -2.839, "structure_is_from": "our own calculations"}, {"formula": "Sr7W4O19", "space_group": "C2/m", "share_of_atoms": 0.167, "formation_energy_eV_per_atom": -2.918, "structure_is_from": "the Materials Project"}, {"formula": "SrWO4", "space_group": "I4_1/a", "share_of_atoms": 0.067, "formation_energy_eV_per_atom": -2.828, "structure_is_from": "the Materials Project"}, {"formula": "W", "share_of_atoms": 0.017}], "energy_above_that_mixture_meV_per_atom": 18}, "notes_on_the_results": {"notes": ["A learned potential took the relaxation's first steps, and DFT finished it. Its relaxation looked for no distortion of lower symmetry, except any that an order of spins or orbitals brings. A separate calculation of its harmonic phonons, in the same method, gave an imaginary mode. That may mean that the crystal would distort at 0 K, but in a metal or a magnet it can also be only an error of that calculation. These values are for the structure as given.", "Through its 12 O, Sr shares faces with 6 Sr, 4 Cr and 4 W, and corners with 12 Sr. Through its 6 O, Cr shares faces with 8 Sr, and corners with 6 W. Through its 6 O, W shares faces with 8 Sr, and corners with 6 Cr.", "Another structure of this formula, one from the Materials Project in space group C2/m, lies 3 meV per atom below the crystal, which counts as a tie, and has nearly the same volume.", "The lowest calculated mixture of competing phases rests on the fitted energy of W, with which that metal's compounds are usually off by 0.1 eV for each of its atoms, and seldom by over 0.3. Alloys and other metal-rich compounds of W are left out in r²SCAN+U, and one of them might lower the mixture.", "Occupations of the d shells' natural orbitals, out of 1 for each spin, with U = 1 eV on Cr and 3 eV on W: Cr, majority 0.98, 0.97 × 2, 0.29, 0.28 and minority 0.24, 0.23, 0.15, 0.11 × 2; W, majority 0.97, 0.37, 0.35, 0.33 × 2 and minority 0.36, 0.34, 0.29 × 2, 0.26.", "The electrons with a U may settle in several states, and this is the lowest that a search found in this cell."]}, "run_times": {"relaxation_and_ground_state": ["r²SCAN+U single point, 15 runs: from 5 s (10 atoms, 75 k-points, spin-polarised) to 20 s (20 atoms, 150 k-points, spin-polarised) on 4 vCPUs, summing to 3.3 min.", "r²SCAN+U single point (20 atoms, 64 k-points, spin-polarised, light settings): 18 s on 16 vCPUs (AMD EPYC).", "r²SCAN+U search for the lowest filling of the orbitals, 2 runs (spin-polarised, light settings): 7 s (20 atoms, 18 k-points) and 85 s (10 atoms, 3×3×3 k-mesh) on 4 vCPUs (AMD EPYC).", "r²SCAN+U relaxation (10 atoms, 144 k-points, spin-polarised, 8 steps): 27 s on 4 vCPUs (AMD EPYC).", "r²SCAN+U relaxation (20 atoms, 72 k-points, spin-polarised, 7 steps): 23 s on 16 vCPUs (AMD EPYC).", "r²SCAN+U single point with band energies, 2 runs (20 atoms, 150 k-points, spin-polarised): 16 s (bands at 34 k-points) and 26 s (bands at 79 k-points) on 16 vCPUs (AMD EPYC).", "r²SCAN+U single point with band energies (20 atoms, 64 k-points, bands at 12 k-points, spin-polarised): 23 s on 4 vCPUs (AMD EPYC).", "r²SCAN+U+SOC single point with band energies, 2 runs (20 atoms, 64 k-points): 88 s (bands at 12 k-points) and 4.7 min (with a search for the band edges over many further k-points) on 16 vCPUs (AMD EPYC).", "Together these used 2.4 vCPU-hours."]}}